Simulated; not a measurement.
{"formula": "Sc3Pt4Ge4", "space_group": "Immm", "property": "Bader charges", "method": {"name": "r²SCAN, with Bader's analysis of the density", "program": "our DFT code", "known_error": "In our tests on over 100 crystals, our DFT code's and VASP's mean charges of an element differed by 0.01 e in the median, and by about 0.3 e at most, in perchlorates, where our DFT code's match a calculation with all the electrons."}, "notes": ["Sites are numbered by element in the order of the structure's list, and are given only where an element's atoms differ by 0.05 e or more.", "A Bader charge is not an oxidation state: in a salt it's usually smaller, and in an alloy it also counts how the atoms share the space.", "Our own script averages the atoms' charges, and gives any maximum of the density on a bond between two like atoms of a non-metal or metalloid to those atoms.", "Electrons between the atoms, as in an electride, count as an atom's unless the density has a maximum there.", "The values leave out spin–orbit coupling."], "values": {"mean_charges_e": {"Sc": 1.63, "Pt": -1.06, "Ge": -0.16}, "charges_of_unlike_sites_e": {"Ge1": -0.63, "Ge2": 0.31}, "mean_basin_volumes_Å3": {"Sc": 11.3, "Pt": 21.5, "Ge": 17.2}}, "structure": {"cell": {"a": 4.02, "b": 7.001, "c": 13.404}, "sites": [["Sc", "2a", 0, 0, 0], ["Sc", "4j", 0.5, 0, 0.3767], ["Pt", "8l", 0, 0.2963, 0.3278], ["Ge", "4h", 0, 0.1839, 0.5], ["Ge", "4i", 0, 0, 0.2206]], "relaxed_in": "r²SCAN", "starting_structure": "a calculated one from the Alexandria database"}, "ground_state": {"method": "r²SCAN", "program": "our DFT code", "energy_above_hull_meV_per_atom": 57, "magnetic_order": "none"}, "run_times": {"this_property": ["Our DFT code, r²SCAN single point with Bader charges (11 atoms, 480 k-points): 52 s on 4 vCPUs (AMD EPYC)."]}}